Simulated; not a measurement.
{"formula": "Na2TlSn2Cl7", "space_group": "Imm2", "property": "spin–orbit splittings at the band edges", "method": {"name": "r²SCAN with spin–orbit coupling", "program": "dft", "known_error": "In our tests on 11 semiconductors with no atom heavier than tellurium, r²SCAN's split-off energies were typically 5% under the measured ones (in Carrier and Wei, arXiv:cond-mat/0403409), while its gaps are usually too narrow, and its spin splittings have had only one test against measurement (Sakano et al., arXiv:1205.3005)."}, "notes": ["The bands, and so the gap, were made self-consistent with spin–orbit coupling, with no atom moved.", "Coordinates of k are in the reciprocal axes of the conventional cell.", "The remaining notes are on the crystal's structure and ground state.", "Without spin–orbit coupling, the gap in r²SCAN+rVV10 of a halide of Tl or Pb is typically about 10% too narrow.", "With spin–orbit coupling a gap in r²SCAN+rVV10 is usually too narrow, so it needn't be nearer the real one than the gap without."], "structure": {"cell": {"a": 5.582, "b": 22.21, "c": 5.678}, "sites": [["Na", "4d", 0, 0.2487, 0], ["Tl", "2a", 0, 0, 0.3484], ["Sn", "4d", 0, 0.3772, 0.4904], ["Cl", "2b", 0, 0.5, 0.5647], ["Cl", "4d", 0, 0.119, 0.0136], ["Cl", "4d", 0, 0.2505, 0.5014], ["Cl", "4d", 0, 0.3739, 0.9417]], "relaxed_in": "r²SCAN+rVV10", "starting_structure": "a calculated one from the Alexandria database"}, "values": {"r²SCAN_gap_without_the_coupling_eV": 2.12, "r²SCAN_gap_with_the_coupling_eV": 1.98, "valence_top_at": "near k = (0.49, 0.47, 0.5)", "conduction_bottom_at": "near k = (0.49, 0.47, 0.5)", "valence_spin_splitting_meV": 10, "valence_spin_splitting_coefficient_α_eV_Å": 0.44, "conduction_spin_splitting_meV": 82}, "ground_state": {"method": "r²SCAN+rVV10", "program": "dft", "energy_above_hull_meV_per_atom": 67, "magnetic_order": "none"}, "notes_on_the_results": {"notes": ["Without the coupling, neither edge is a threefold level that lies clear of the other bands, so no split-off energy is given.", "Spins at the valence edge: the band's two branches lie 10 meV apart. The edge lies 0.134 Å⁻¹ from the zone-boundary point k = (0.5, 0, 0.5), where time reversal makes them meet, and 4.2 meV higher than the band there. Near that point they part by 2αk, with a linear coefficient α of 0.44 eV Å along [1 0 0] and next to nothing across it. The edge was found in a direction in which α is under 0.05 eV Å. The spins keep mostly to one axis, along [0 1 0]. Their component along it makes up 100% of their squared length, with each direction of k weighted by its splitting squared. Rashba's pattern makes up 50% of the spins' squared length, with the same weights.", "Spins at the conduction edge: the band's two branches lie 82 meV apart, with their spins along [0 0 1]. The edge is a valley away from the k-points at which time reversal makes them meet, so it has no linear coefficient. Of such points the band comes nearest to the edge at the zone-boundary point k = (0.5, 0, 0.5), 47 meV higher, near which its branches part by 2αk, with α of 1.36 eV Å roughly along [1 0 0], 0.49 along [0 1 0], and next to nothing at right angles to both."]}, "run_times": {"this_property": ["r²SCAN single point, 2 runs (12 atoms): 4 s (25 k-points) and 9 s (147 k-points) on 4 vCPUs (AMD EPYC).", "r²SCAN single point with band energies (12 atoms, 25 k-points, bands at 53 k-points): 11 s on 16 vCPUs (Intel Xeon).", "r²SCAN single point with band energies, 2 runs (12 atoms, 25 k-points): 12 s (bands at 9 k-points) and 15 s (bands at 11 k-points) on 4 vCPUs (Intel Xeon).", "r²SCAN+SOC single point with band energies (12 atoms, 25 k-points, with a search for the band edges over many further k-points): 28 s on 16 vCPUs (AMD EPYC).", "Together these used 13 vCPU-minutes."]}}